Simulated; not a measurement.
{"subject": "a clean grain boundary", "material": "Ta (bcc)", "boundary": "Σ21 (541)[-111] symmetric tilt boundary", "method": "Plane-wave PAW DFT in our DFT code, at 0 K, without vibrations or spin–orbit coupling. The cell is a periodic bicrystal of 50 atoms, with two equivalent boundaries about 13 Å apart. r²SCAN relaxed its atoms (to 0.01 eV/Å, from a shaken start in place of the program's test for saddles) and its third vector, with the other two held at r²SCAN's bulk lattice. The boundary's energy is the bicrystal's excess over the perfect crystal, on the same k-points in the plane. The work of separation is the energy to part one boundary into two faces in the same repeat, so it has no plastic work and no larger reconstruction. The faces are as the cut leaves them, and may keep part of the boundary. r²SCAN relaxed the faces on a coarser mesh, and their energy is on the bicrystal's. The values in PBEsol and RPBE are single points on r²SCAN's structures, scaled evenly to each method's own bulk volume. The bicrystal's mesh has 96 k-points, a Gaussian smearing of 0.15 eV is extrapolated to none, and the smooth cutoff's middle is 450 eV in r²SCAN, 450 eV in PBEsol and 450 eV in RPBE. The search for lower electronic states was on for these energies.", "search": "Potentials only proposed the structures. 1,862 trials, many with annealing, varied the grains' slide and the boundary's number of atoms, in repeats of up to 2 coincidence cells. Most ran on the learned potential NEP89, and the learned potential PET-MAD ranked the best. The first two searches, which were independent, ended on the same energy. r²SCAN relaxed 4 candidates, and this is the lowest that ended soundly, or the simplest within 0.003 J/m² plus 0.7% of it. The cut is the weakest that the potential found among 35 flat and wavy ones, with the two weakest compared in r²SCAN.", "lab_check": "This sort missed its lab check, of clean boundaries in metals. The median of three of our higher-energy boundaries stood for a polycrystal. The energies were measured hot, and ours are at 0 K. Works of separation are unchecked.", "our_tests": "These are of samples from all our crystals. Of 62 boundaries searched again, about three times as long and from other seeds, 4 fell by 3 to 5% in energy and no other by over 1%. In 30, grains 1.7 times as thick changed the energy by 1.3% on average (at most 6.5%), and the excess volume by 0.03 Å (10% of its mean). Relaxing 13 again, with no symmetry and the program's own tolerances and test for saddles, left 12 within 0.5%, while one grain of the other transformed. On six, VASP's r²SCAN was within 3% of our DFT code's in the work of separation, and in the energy within 4%, or 0.003 J/m² for a twin of 0.02.", "doubts": ["Some of these results are doubtful; see the notes after them."], "geometry": {"relation": "The upper grain is the lower one turned by 180° about the boundary's normal.", "disorientation_deg": 21.8, "lower_grain's_directions": {"x": "[-111]", "y": "[1-23]"}, "r²SCAN_lattice_constants_A": [3.305, 3.305, 3.305], "in_series": ["symmetric tilt about [-111], at 21.8° (the tilt angle, which is 0° on (110))"]}, "boundary_energy_J_m2": {"r²SCAN": 1.184, "PBEsol": 1.206, "RPBE": 1.109}, "work_of_separation_J_m2": {"r²SCAN": 4.33, "PBEsol": 4.38, "RPBE": 3.69}, "agreement": "The methods agree on the sign of the boundary's energy, and span 8% of r²SCAN's value. The methods agree on the sign of the work of separation, and span 16% of r²SCAN's value.", "r²SCAN_plain_faces": {"about": "r²SCAN relaxed the perfect crystal's slab, 14 Å thick or more and in its smallest repeat, at the flat cut on this plane that the potential found weakest. Where the grains' planes differ, it's the mean of their two slabs. The work to those faces is the work of that cleaving less the boundary's energy.", "work_of_cleaving_the_perfect_crystal_J_m2": 5.5, "work_of_separation_to_those_faces_J_m2": 4.32}, "r²SCAN_form": {"about": "A bond joins atoms within 3.99 Å. An atom is disturbed if its nearest shells, of twelve or more atoms, lie, as a root mean square, over a tenth of the shortest bond from their places in either grain. A hole's radius is the distance from its middle to the nearest nucleus. Counts are for one boundary.", "excess_volume_A3_per_A2": 0.08, "repeat_in_coincidence_cells": 1, "repeat's_area_A2": 35.4, "the_boundary's_plane_is": "a glide plane", "disturbed_atoms_per_nm2": 28.3, "net_bonds_missing_per_nm2": 0.0, "bonds_cut_in_separation_per_nm2": 56.5, "shortest_distances_A": {"bicrystal": {"Ta–Ta": 2.61}, "bulk": {"Ta–Ta": 2.86}}, "roomiest_hole's_radius_A": {"bicrystal": 2.0, "bulk": 1.85}}, "r²SCAN_sites": {"about": "The 10 most disturbed of the boundary's unlike sites, and then the bulk's.", "columns": ["element", "height_over_the_boundary_A", "in_each_repeat", "bonds", "shortest_bond_A", "mean_bond_A", "voronoi_volume_A3", "bader_charge_e"], "rows": [["Ta", 0.46, 2, 13, 2.61, 3.01, 17.5, -0.16], ["Ta", 1.6, 2, 13, 2.61, 2.99, 17.1, -0.14], ["Ta", 0.57, 2, 15, 2.83, 3.17, 19.5, 0.1], ["Ta", 2.01, 2, 15, 2.82, 3.17, 19.5, 0.12], ["Ta", 1.83, 2, 14, 2.82, 3.05, 17.9, -0.04], ["Ta", 2.85, 2, 14, 2.61, 3.08, 18.3, 0.0], ["Ta", 3.51, 2, 14, 2.65, 3.06, 18.0, 0.0], ["Ta", 4.02, 2, 14, 2.75, 3.04, 17.8, 0.04], ["Ta", 4.25, 2, 14, 2.81, 3.06, 18.2, 0.02], ["Ta", 4.74, 2, 14, 2.81, 3.07, 18.4, 0.01], ["Ta", "bulk", null, 14, 2.86, 3.05, 18.0, 0.0]]}, "r²SCAN_other_forms": [{"repeat_in_coincidence_cells": 1, "boundary_energy_J_m2": 1.372, "excess_volume_A3_per_A2": 0.12}], "r²SCAN_structure": {"about": "The relaxed bicrystal, in Cartesian Å. One boundary lies at z = 12.83, and the other at about 0.", "cell": [[2.862, 0.0, 0.0], [0.0, 12.366, 0.0], [0.0, 0.0, 25.665]], "atoms": ["Ta 2.50 8.62 0.46", "Ta 1.39 11.30 0.57", "Ta 0.04 1.20 1.60", "Ta 2.02 3.88 1.83", "Ta 1.17 6.55 2.01", "Ta 0.41 9.33 2.85", "Ta 2.12 11.89 3.51", "Ta 1.15 2.21 4.02", "Ta 0.20 4.89 4.25", "Ta 2.16 7.50 4.74", "Ta 1.21 10.14 5.44", "Ta 0.22 0.40 6.07", "Ta 2.15 3.09 6.42", "Ta 1.21 5.78 6.77", "Ta 0.22 8.41 7.40", "Ta 2.14 11.05 8.09", "Ta 1.23 1.29 8.59", "Ta 0.28 3.98 8.82", "Ta 2.17 6.66 9.33", "Ta 1.02 9.22 9.98", "Ta 0.26 11.99 10.82", "Ta 2.27 2.31 11.00", "Ta 1.39 4.98 11.23", "Ta 0.04 7.24 12.26", "Ta 1.79 9.93 12.37", "Ta 0.36 3.74 13.29", "Ta 1.47 1.06 13.41", "Ta 2.82 11.16 14.43", "Ta 0.84 8.49 14.67", "Ta 1.69 5.81 14.84", "Ta 2.45 3.04 15.68", "Ta 0.74 0.47 16.34", "Ta 1.71 10.16 16.85", "Ta 2.66 7.47 17.08", "Ta 0.71 4.86 17.58", "Ta 1.65 2.23 18.27", "Ta 2.64 11.96 18.90", "Ta 0.72 9.27 19.25", "Ta 1.65 6.59 19.60", "Ta 2.65 3.96 20.23", "Ta 0.72 1.32 20.92", "Ta 1.63 11.07 21.42", "Ta 2.58 8.39 21.65", "Ta 0.69 5.71 22.16", "Ta 1.84 3.15 22.81", "Ta 2.60 0.37 23.65", "Ta 0.59 10.06 23.83", "Ta 1.47 7.38 24.06", "Ta 2.82 5.12 25.09", "Ta 1.07 2.44 25.21"]}, "notes_on_the_results": {"doubts": ["The grains are distorted even in their middles (an atom's neighbours lie up to 0.14 Å from their places), so the two boundaries interact. ", "Its other forms may differ from it only in their grains' thickness.", "In r²SCAN the cleaved cell is spin-polarised."]}, "run_times": ["search for the boundary's low forms, on the learned potential NEP89 (in LAMMPS) and the learned potential PET-MAD, 2 runs: 242 to 316 s each on 16 vCPUs (AMD EPYC).", "r²SCAN relaxation of the bulk, in our DFT code (1 atoms): 16 s on 16 vCPUs (AMD EPYC).", "r²SCAN relaxation of one form of the boundary, with single points of it and of the perfect crystal, in our DFT code, 4 runs (48 to 52 atoms): 318 to 784 s each on 16 vCPUs (AMD EPYC 9755, Intel Xeon, Intel Xeon 6975P-C, Intel Xeon Platinum 8488C).", "r²SCAN single points of the bicrystal and the perfect crystal, in our DFT code, 2 runs (50 to 52 atoms): 1,134 to 1,446 s each on 16 vCPUs (Intel Xeon).", "search for the weakest cut, on the learned potential PET-MAD (50 atoms): 56 s on 16 vCPUs (AMD EPYC).", "r²SCAN relaxation and single point of the cleaved cell, in our DFT code, 3 runs (28 to 50 atoms): 783 to 8,059 s each on 16 vCPUs (AMD EPYC, Intel Xeon).", "PBEsol relaxation of the bulk, in our DFT code (1 atoms): 15 s on 16 vCPUs (AMD EPYC).", "PBEsol single points of the bicrystal and the perfect crystal, in our DFT code (50 atoms): 316 s on 16 vCPUs (AMD EPYC).", "PBEsol single point of the cleaved cell, in our DFT code (50 atoms): 419 s on 16 vCPUs (Intel Xeon).", "RPBE relaxation of the bulk, in our DFT code (1 atoms): 19 s on 16 vCPUs (AMD EPYC).", "RPBE single points of the bicrystal and the perfect crystal, in our DFT code (50 atoms): 266 s on 16 vCPUs (AMD EPYC 9R45).", "RPBE single point of the cleaved cell, in our DFT code (50 atoms): 582 s on 16 vCPUs (Intel Xeon 6975P-C).", "search for the perfect crystal's weakest flat cut, on the learned potential PET-MAD (28 atoms): 30 s on 8 vCPUs (AMD EPYC)."]}